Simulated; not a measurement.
{"formula": "MoSeS", "space_group": "P-6m2", "property": "Seebeck coefficient against doping and temperature", "of": {"carriers": "electrons"}, "method": {"name": "Boltzmann equation at a constant relaxation time, on HSE06's bands with spin–orbit coupling, as our own script fitted them to its levels and r²SCAN's", "program": "The DFT code and BoltzTraP2 26.3.1", "known_error": "In our tests on 16 doped crystals with gaps under 1 eV in r²SCAN, it missed 66 measured coefficients by 20 μV/K in the median, and nine in ten by under 70. Our checks add no k-points between the lines that a note describes, so a value can occasionally be off by several times what they show, above all where many bands cross near an edge, as in a supercell."}, "notes": ["Each mass is that of one parabolic band with as many electrons and the same conductivity or Seebeck coefficient. Those are of the electrons alone, and count the undoped crystal's own among them.", "While one sign of carrier conducts, the coefficient depends on how the relaxation time changes with energy, and not on its length. The second set of values has scattering in proportion to the density of states, which in doped crystals missed measurements by more, nearly always falling short, and sometimes had the wrong sign.", "The highest power factor is sought among the dopings of 10¹⁷ to 10²¹ per cm³ that give the coefficient the carriers' own sign, and leave the Fermi level within 0.5 eV of the gap.", "Doping only moves the Fermi level in the static crystal's bands, which is crude at 10²¹ per cm³. Phonon drag and polarons are left out, and whether the crystal can be so doped or so heated isn't calculated."], "caution": "Some of these results are doubtful; see the notes after them.", "values": {"net_doping_per_cm3": [1e+18, 1e+19, 1e+20, 1e+21], "seebeck_coefficient_microvolt_per_K": {"300 K": [-519, -321, -128, -18], "600 K": [-581, -383, -186, -44], "900 K": [-495, -420, -225, -73]}, "seebeck_coefficient_with_scattering_by_density_of_states_microvolt_per_K": {"300 K": [-510, -312, -120, -2], "600 K": [-568, -370, -172, -3], "900 K": [-520, -400, -202, -14]}, "seebeck_coefficient_by_axis_microvolt_per_K": {"a": {"300 K": [-519, -321, -128, -17], "600 K": [-581, -383, -186, -41], "900 K": [-507, -419, -224, -65]}, "c": {"300 K": [null, null, null, null], "600 K": [null, null, null, -384], "900 K": [516, null, null, -334]}}, "conductivity_over_relaxation_time_1e18_per_ohm_m_s": {"300 K": [0.052, 0.52, 5.0, 33], "600 K": [0.048, 0.48, 4.7, 33], "900 K": [0.056, 0.44, 4.3, 32]}, "conductivity_over_relaxation_time_by_axis_1e18_per_ohm_m_s": {"a": {"300 K": [0.078, 0.78, 7.5, 50], "600 K": [0.072, 0.72, 7.0, 49], "900 K": [0.083, 0.66, 6.4, 46]}, "c": {"300 K": [null, null, null, null], "600 K": [null, null, null, 1.1], "900 K": [0.0019, null, null, 2.5]}}, "undoped_seebeck_coefficient_microvolt_per_K": {"600 K": -207, "900 K": -146}, "undoped_seebeck_coefficient_with_scattering_by_density_of_states_microvolt_per_K": {"600 K": -375, "900 K": -300}, "undoped_seebeck_coefficient_by_axis_microvolt_per_K": {"a": {"600 K": -265, "900 K": -188}, "c": {"600 K": 1011, "900 K": 698}}, "undoped_conductivity_over_relaxation_time_1e18_per_ohm_m_s": {"600 K": 0.00087, "900 K": 0.031}, "undoped_conductivity_over_relaxation_time_by_axis_1e18_per_ohm_m_s": {"a": {"600 K": 0.0012, "900 K": 0.044}, "c": {"600 K": 0.00012, "900 K": 0.0044}}, "undoped_carriers_of_each_sign_per_cm3": {"600 K": 1.1e+16, "900 K": 4.3e+17}, "fermi_level_above_the_conduction_band_bottom_eV": {"300 K": [-0.1, -0.04, 0.04, 0.35], "600 K": [-0.25, -0.12, 0.01, 0.33], "900 K": [-0.39, -0.23, -0.03, 0.31]}, "conductivity_mass_in_electron_masses": {"300 K": [0.54, 0.54, 0.56, 0.85], "600 K": [0.58, 0.59, 0.6, 0.86], "900 K": [0.64, 0.64, 0.66, 0.89]}, "seebeck_mass_in_electron_masses": {"300 K": [1.2, 1.2, 1.1, 0.59], "600 K": [0.99, 0.98, 0.92, 0.74], "900 K": [0.89, 0.89, 0.85, 0.83]}, "highest_power_factor_over_relaxation_time_1e10_W_per_m_K2_s": {"300 K": 8.7, "600 K": 16, "900 K": 24}, "doping_at_that_power_factor_per_cm3": {"300 K": 6e+19, "600 K": 1e+20, "900 K": 2e+20}, "seebeck_coefficient_at_that_power_factor_microvolt_per_K": {"300 K": -168, "600 K": -174, "900 K": -172}, "gap_of_these_bands_eV": 0.97}, "structure": {"cell": {"a": 3.237, "c": 12.767}, "sites": [["Mo", "1a", 0, 0, 0], ["Mo", "1d", "1/3", "2/3", 0.5], ["Se", "2g", 0, 0, 0.3683], ["S", "2h", "1/3", "2/3", 0.1203]], "relaxed_in": "r²SCAN+rVV10", "starting_structure": "a calculated one from the Materials Project"}, "ground_state": {"method": "r²SCAN+rVV10", "program": "dft", "energy_above_hull_meV_per_atom": 13, "magnetic_order": "none"}, "notes_on_the_results": {"notes": ["The bands are r²SCAN's, corrected by a fit to HSE06's own levels at 54 k-points. Near the edges the fit misses a point that is left out of it by about 7 meV, on average.", "The bands have a gap of 0.97 eV, against a gap of 0.64 eV in r²SCAN with spin–orbit coupling.", "The sums count the calculated bands' states within 1.2 eV of the band edges, with BoltzTraP2's limit on the Fermi function's argument (fd._FD_XMAX) set to 60. For the second set, our script finds the mean squared velocity at each energy in bins of 0.005 meV, on up to eight randomly shifted k-meshes.", "BoltzTraP2 interpolated the bands from 621 k-points that symmetry leaves distinct, and misses further points near the edges by about 1 meV. The crystal's lattice planes lie up to 12.8 Å apart, so each k-point near a band edge was put on a line of 12 across the zone, at right angles to those planes. As a check, the sums were repeated with lines of half as many, and with a Fourier series that is smoother from one line to the next, each time with other random shifts. That changes the given tables of Seebeck coefficients and conductivities by 2% or less, with a coefficient's size taken as at least 86 μV/K and at most 500. The values along an axis are null wherever it conducts under 2% as well as the best, since the fit's errors of a few meV can exceed the bands' own dispersion along it.", "The undoped crystal's own electrons and holes change the coefficient by 10 μV/K or more up to 10¹⁸ per cm³ at 900 K, and the second set's often at heavier doping and lower temperature too. Those values hang on the gap, and on giving electrons and holes the same relaxation time.", "The undoped values hang on the gap, and the coefficient above all on the assumption that electrons and holes have the same relaxation time. At 600 K they hold only for a perfect crystal, since a real one's defects can outnumber so few carriers. At 300 K so few carriers cross the gap that they aren't given.", "The values without an axis are for grains of all orientations side by side. It can conduct under 5% as well along c as it does at best, so the coefficient there is of little use, and a few carriers of the other sign can set it.", "The remaining notes are on the crystal's structure and ground state.", "The crystal's relaxation moved far from the starting structure.", "The crystal's relaxation began in space group Amm2 with 6 atoms in the primitive cell, and ended within 0.03 Å of the higher symmetry of space group P-6m2.", "At its size, the gap in r²SCAN+rVV10 is typically 20 to 40% too narrow, by our tests, and can be under half the real one."]}, "run_times": {"this_property": ["r²SCAN single point, 2 runs (6 atoms): 10 s (432 k-points) and 11 s (96 k-points) on 4 vCPUs.", "r²SCAN single point with band energies, 2 runs (6 atoms, 200 k-points): 11 s (bands at 12 k-points) and 35 s (bands at 231 k-points) on 4 vCPUs.", "r²SCAN+SOC single point with band energies, 6 runs (6 atoms, 225 k-points): from 10 s (bands at 13 k-points) to 19 s (bands at 117 k-points) on 16 vCPUs (AMD EPYC), summing to 85 s.", "Gaussian-process model of a hybrid's correction to the bands, 3 runs: 1 to 2 s each on 4 vCPUs (AMD EPYC), summing to 5 s.", "HSE06+SOC single point with band energies, 2 runs (6 atoms, 60 k-points, light settings): 90 s (bands at 19 k-points) and 99 s (bands at 15 k-points) on 16 vCPUs (AMD EPYC).", "r²SCAN+SOC single point with band energies, 2 runs (6 atoms, 225 k-points): 49 s (bands at 164 k-points) and 57 s (bands at 165 k-points) on 16 vCPUs (Intel Xeon).", "BoltzTraP2, band interpolation and Boltzmann transport, 3 runs (6 atoms, 12 bands): from 20 s (621 irreducible k-points) to 23 s (456 irreducible k-points) on 4 vCPUs (AMD EPYC), summing to 65 s.", "Together these used 1.8 vCPU-hours."]}}